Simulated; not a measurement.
{"material": "amorphous SiO₂/largely crystalline HfO₂ with an oxide layer of 75% Ac and 25% Ga", "family": "dipole layers between amorphous silica and largely crystalline hafnia", "design": {"dopant": "Ac", "codopant": "Ga", "share": 25}, "added_cations_1e14_per_cm2": {"Ac": 5.44, "Ga": 1.81}, "method": "Learned potentials made this structure. NEP89 quenched the two films, and PET-MAD relaxed them, and then, with every mass set to 25 u, melted the middle of the stack at 5000 K, held it at 3200 K for 4.5 ps, cooled it to 1400 K in 9 ps and then to 100 K, and relaxed it. r²SCAN at 500 eV (PAW, Γ point, dipole correction) then relaxed it for up to 12 steps, towards 0.12 eV/Å. Atoms tagged 0 stayed where the potentials put them, and those tagged 2 moved as one body. The undoped stacks' and crystalline oxides' values were calculated beforehand in the DFT code, with the same PAW files. A threshold shift is the vacuum step of a blank, which is the same stack with a layer of HfO₂, less this stack's.", "check_against_measurements": "This method missed its check: for six elements, differences between mean shifts were 0.32 V off, where 0.25 was allowed and predicting no change gives 0.44. That supports a large change's direction, and not its size. The other quantities are unchecked. No measured shift was compared for Ac. No measured shift was compared for Ga.", "limits": "There is no silicon channel, gate metal or fixed charge, and the layer was put at the interface by hand. The potentials have no explicit long-range electrostatics. PET-MAD's energies favour large dipoles more than r²SCAN's do, so it probably exaggerates differences between layers. The slab's free faces can set its gap. The melt's height is fixed by an assumed volume for each oxide, which the added thickness mostly repeats.", "note": "This is one small glass. Its step scatters from glass to glass by 0.6 to 1.2 V, depending on the layer, so only the mean of many is a prediction. A state's shares are as the DFT code divides it among the atoms, and another division would give other shares.", "zero_of_the_shifts": "The blank only adds HfO₂ to HfO₂, which should shift nothing, yet its vacuum step lies 0.26 ± 0.05 V from that of the stack with no layer, for an unknown cause. So the zero of these shifts is unsure by about that much, and those from the blank were mostly more negative than the measured ones.", "threshold_shift_of_all_cells_V": {"mean": -0.491, "standard_error": 0.072, "cells": 126, "mean_from_the_stack_with_no_layer": -0.238}, "r2SCAN": {"vacuum_step_hafnia_less_silica_eV": -1.754, "slab_gap_eV": 3.624, "highest_filled_state_shares": {"Si": 0.04, "O": 0.94, "Hf": 0.0, "Ac": 0.02, "Ga": 0.0}, "lowest_empty_state_shares": {"Si": 0.0, "O": 0.47, "Hf": 0.53, "Ac": 0.0, "Ga": 0.0}, "threshold_shift_V": 0.214, "largest_force_left_eV_per_angstrom": 0.076, "dopants": {"Ac": {"effective_coordination_number": 6.06, "oxygen_bond_angstrom": 2.545, "share_of_its_oxygens_on_Si": 0.38, "share_of_its_oxygens_on_Hf": 0.69}, "Ga": {"effective_coordination_number": 3.94, "oxygen_bond_angstrom": 1.849, "share_of_its_oxygens_on_Si": 0.29, "share_of_its_oxygens_on_Hf": 0.43}}, "Si_O_Si_bridges": 41, "oxygens_on_one_Si": 14, "O_O_bonds": 0}, "structure_from_the_learned_potentials": {"cell_angstrom": [10.5, 10.5, 30.0], "elements": "Si O Si O O O O Si Si Si O Si Si O O O O O Si O O O Si Si O O Si O O Si Si O Si O O O O O Si O O Si O O O O O Si Si O O O O Si Si O O O O O O Si Si O O O O Si O Si O O O Hf Hf O Hf Hf O Hf Hf O O O O O O O O O Hf Hf Hf O O O O O O O Hf Hf Hf Hf O O O O Hf O O O Hf O O Hf O O O O O Hf O O O O O Hf O O O O Hf O Hf Hf Hf Hf O O O O O Hf O Ac Ac O Ac O Ga O Ac Ac O O Ga O O Ac O O O O", "tags": "11111001000011011001110101010110000100111000010100101100000111001011101122211121121121111122211112121112121211111212221211212212111211111211122111111111111111111111", "positions_angstrom": [[6.383, 6.399, 9.815], [0.434, 9.866, 12.058], [2.291, 2.366, 12.789], [6.013, 1.259, 13.161], [7.099, 0.696, 9.533], [4.228, 0.771, 6.088], [3.615, 0.023, 8.443], [0.566, 5.304, 9.74], [8.544, 1.323, 6.204], [1.654, 8.799, 6.709], [7.317, 7.693, 6.186], [6.32, 3.353, 6.241], [8.269, 4.333, 10.899], [7.645, 3.373, 9.721], [10.498, 6.438, 8.63], [9.808, 4.865, 10.631], [8.407, 4.524, 17.043], [3.289, 8.769, 6.54], [4.272, 9.977, 7.058], [6.297, 7.979, 10.208], [0.884, 1.998, 11.995], [5.586, 5.221, 13.837], [1.027, 1.058, 5.92], [6.545, 2.241, 9.316], [3.034, 5.487, 8.105], [5.4, 2.117, 10.554], [7.544, 6.204, 6.828], [1.952, 5.931, 10.437], [8.376, 9.32, 8.069], [5.045, 1.116, 11.815], [0.408, 2.789, 15.055], [3.107, 3.1, 7.215], [0.102, 6.146, 7.05], [7.594, 2.522, 5.656], [7.888, 10.376, 5.789], [2.916, 9.345, 13.77], [9.104, 5.886, 6.521], [1.35, 9.315, 8.25], [6.133, 0.719, 14.741], [9.65, 0.451, 10.145], [2.84, 3.876, 12.742], [2.081, 4.222, 7.75], [1.308, 1.248, 7.525], [0.946, 4.78, 6.742], [2.177, 1.953, 5.142], [3.506, 1.389, 12.316], [8.712, 1.345, 7.849], [5.848, 8.571, 11.635], [7.343, 9.203, 6.789], [6.665, 4.953, 6.248], [7.103, 8.479, 12.681], [1.139, 9.95, 5.662], [5.134, 10.025, 11.439], [3.382, 6.276, 9.476], [8.544, 0.18, 8.973], [5.803, 9.532, 7.18], [6.145, 2.661, 7.719], [0.892, 7.412, 6.4], [7.179, 6.339, 8.407], [7.098, 9.911, 15.086], [1.182, 3.923, 9.08], [0.464, 0.658, 11.122], [2.012, 0.276, 8.637], [4.918, 3.121, 5.404], [4.893, 5.714, 9.855], [10.025, 1.533, 5.56], [1.78, 0.583, 10.169], [3.767, 9.402, 15.073], [8.231, 3.574, 12.279], [3.613, 2.255, 5.914], [3.424, 7.838, 9.658], [8.255, 6.557, 14.391], [2.004, 9.695, 23.01], [9.01, 8.023, 24.14], [0.271, 5.587, 22.531], [0.052, 8.794, 20.448], [9.01, 2.746, 21.847], [3.746, 0.726, 19.698], [9.02, 4.597, 23.037], [2.934, 2.504, 16.637], [5.576, 7.805, 20.317], [7.261, 6.778, 24.268], [0.809, 2.596, 16.648], [3.661, 1.155, 17.795], [5.508, 1.631, 23.714], [2.403, 9.655, 19.976], [7.393, 1.207, 21.714], [9.002, 0.587, 19.396], [5.123, 9.733, 20.179], [1.734, 7.178, 18.348], [3.751, 0.296, 23.547], [7.252, 0.295, 23.558], [5.508, 8.032, 24.133], [7.487, 8.802, 20.315], [3.751, 3.752, 21.429], [0.334, 3.708, 21.435], [3.718, 1.25, 21.76], [3.763, 9.218, 24.85], [5.431, 7.741, 18.332], [9.011, 1.627, 23.73], [1.06, 8.577, 16.843], [0.46, 0.209, 19.868], [7.013, 0.28, 19.84], [3.771, 5.59, 22.53], [3.764, 6.706, 20.491], [2.01, 1.631, 23.712], [7.214, 6.215, 20.531], [1.999, 7.124, 22.333], [7.592, 4.656, 19.061], [6.725, 10.446, 17.882], [0.527, 10.125, 17.948], [8.973, 6.28, 18.673], [2.049, 2.692, 21.944], [5.521, 4.604, 23.027], [1.873, 1.83, 19.942], [0.25, 0.293, 23.557], [5.501, 7.124, 22.327], [3.76, 6.776, 24.27], [2.702, 4.008, 17.877], [0.256, 9.213, 24.858], [2.881, 9.094, 16.393], [6.408, 8.744, 16.863], [7.25, 9.216, 24.858], [0.148, 4.332, 14.645], [2.02, 4.601, 23.028], [0.261, 6.772, 24.277], [7.205, 3.756, 21.391], [7.276, 5.588, 22.53], [0.339, 6.21, 20.578], [1.84, 2.171, 14.417], [8.354, 8.396, 17.086], [5.51, 9.696, 22.998], [6.222, 7.068, 14.059], [0.155, 6.768, 16.077], [8.636, 6.47, 16.478], [9.029, 7.505, 20.307], [5.484, 2.701, 21.895], [2.007, 8.027, 24.138], [5.553, 1.796, 19.998], [4.192, 3.587, 15.586], [0.115, 1.17, 21.714], [9.014, 7.12, 22.332], [9.004, 9.691, 23.012], [1.93, 7.706, 20.26], [5.796, 4.595, 18.464], [4.202, 5.801, 17.262], [2.409, 8.285, 11.78], [4.606, 0.324, 15.234], [7.717, 3.766, 14.463], [7.314, 5.669, 10.933], [3.842, 4.625, 14.078], [2.811, 5.913, 14.929], [9.446, 8.699, 13.527], [0.497, 4.363, 18.76], [4.986, 8.284, 15.251], [6.561, 6.683, 16.176], [1.018, 5.977, 14.534], [6.836, 1.882, 15.573], [9.558, 1.989, 14.792], [8.967, 0.578, 16.759], [8.984, 3.295, 19.667], [0.684, 7.114, 13.162], [4.843, 7.579, 12.464], [10.397, 9.497, 15.492]]}, "structure_after_r2SCAN": {"cell_angstrom": [10.5, 10.5, 30.0], "elements": "Si O Si O O O O Si Si Si O Si Si O O O O O Si O O O Si Si O O Si O O Si Si O Si O O O O O Si O O Si O O O O O Si Si O O O O Si Si O O O O O O Si Si O O O O Si O Si O O O Hf Hf O Hf Hf O Hf Hf O O O O O O O O O Hf Hf Hf O O O O O O O Hf Hf Hf Hf O O O O Hf O O O Hf O O Hf O O O O O Hf O O O O O Hf O O O O Hf O Hf Hf Hf Hf O O O O O Hf O Ac Ac O Ac O Ga O Ac Ac O O Ga O O Ac O O O O", "tags": "11111001000011011001110101010110000100111000010100101100000111001011101122211121121121111122211112121112121211111212221211212212111211111211122111111111111111111111", "positions_angstrom": [[6.352, 6.436, 9.802], [0.331, 10.012, 12.089], [2.117, 2.559, 12.708], [5.819, 1.329, 13.066], [7.108, 0.721, 9.551], [4.228, 0.771, 6.088], [3.615, 0.023, 8.443], [0.559, 5.291, 9.739], [8.544, 1.323, 6.204], [1.654, 8.799, 6.709], [7.317, 7.693, 6.186], [6.32, 3.353, 6.241], [8.236, 4.365, 10.867], [7.631, 3.413, 9.676], [10.498, 6.438, 8.63], [9.782, 4.877, 10.611], [8.105, 4.808, 17.023], [3.289, 8.769, 6.54], [4.272, 9.977, 7.058], [6.205, 8.018, 10.172], [0.765, 2.154, 11.853], [5.293, 5.444, 13.828], [1.027, 1.058, 5.92], [6.538, 2.264, 9.308], [3.034, 5.487, 8.105], [5.338, 2.185, 10.473], [7.544, 6.204, 6.828], [1.936, 5.916, 10.429], [8.376, 9.32, 8.069], [4.865, 1.218, 11.72], [0.111, 2.947, 14.921], [3.107, 3.1, 7.215], [0.102, 6.146, 7.05], [7.594, 2.522, 5.656], [7.888, 10.376, 5.789], [2.742, 9.619, 13.575], [9.104, 5.886, 6.521], [1.35, 9.315, 8.25], [5.865, 0.897, 14.666], [9.655, 0.467, 10.096], [2.601, 4.087, 12.672], [2.081, 4.222, 7.75], [1.308, 1.248, 7.525], [0.946, 4.78, 6.742], [2.177, 1.953, 5.142], [3.37, 1.638, 12.232], [8.712, 1.345, 7.849], [5.589, 8.679, 11.518], [7.343, 9.203, 6.789], [6.665, 4.953, 6.248], [6.785, 8.677, 12.632], [1.139, 9.95, 5.662], [4.891, 10.137, 11.288], [3.362, 6.288, 9.477], [8.544, 0.18, 8.973], [5.803, 9.532, 7.18], [6.145, 2.661, 7.719], [0.892, 7.412, 6.4], [7.179, 6.339, 8.407], [6.79, 10.072, 15.041], [1.174, 3.912, 9.071], [0.426, 0.741, 11.094], [2.012, 0.276, 8.637], [4.918, 3.121, 5.404], [4.88, 5.727, 9.839], [10.025, 1.533, 5.56], [1.761, 0.569, 10.172], [3.46, 9.642, 14.952], [8.153, 3.593, 12.232], [3.613, 2.255, 5.914], [3.37, 7.849, 9.63], [7.916, 6.774, 14.361], [1.581, 10.058, 22.926], [8.587, 8.386, 24.057], [-0.152, 5.95, 22.448], [-0.363, 9.131, 20.384], [8.598, 3.104, 21.746], [3.331, 1.039, 19.631], [8.597, 4.96, 22.954], [2.571, 2.768, 16.572], [5.168, 8.14, 20.231], [6.838, 7.141, 24.184], [0.461, 2.795, 16.533], [3.266, 1.399, 17.726], [5.085, 1.994, 23.631], [1.999, 9.968, 19.928], [6.971, 1.548, 21.631], [8.601, 0.882, 19.294], [4.711, 10.059, 20.113], [1.374, 7.449, 18.286], [3.328, 0.659, 23.464], [6.829, 0.658, 23.475], [5.085, 8.395, 24.05], [7.067, 9.149, 20.27], [3.332, 4.101, 21.358], [-0.088, 4.054, 21.393], [3.3, 1.598, 21.685], [3.34, 9.581, 24.767], [5.0, 8.05, 18.269], [8.588, 1.99, 23.647], [0.702, 8.823, 16.753], [0.054, 0.529, 19.77], [6.605, 0.607, 19.742], [3.348, 5.953, 22.447], [3.348, 7.036, 20.457], [1.587, 1.994, 23.629], [6.8, 6.561, 20.456], [1.576, 7.488, 22.25], [7.202, 4.961, 19.005], [6.314, 10.732, 17.812], [0.178, 10.365, 17.876], [8.567, 6.594, 18.628], [1.62, 3.04, 21.849], [5.098, 4.967, 22.944], [1.466, 2.15, 19.866], [-0.173, 0.656, 23.474], [5.078, 7.487, 22.244], [3.337, 7.139, 24.187], [2.305, 4.29, 17.779], [-0.167, 9.576, 24.775], [2.48, 9.362, 16.213], [6.041, 9.013, 16.807], [6.827, 9.579, 24.775], [-0.161, 4.496, 14.538], [1.597, 4.964, 22.945], [-0.162, 7.136, 24.193], [6.781, 4.11, 21.325], [6.853, 5.951, 22.446], [-0.083, 6.553, 20.5], [1.578, 2.364, 14.317], [7.978, 8.663, 17.128], [5.087, 10.059, 22.915], [5.905, 7.298, 14.023], [-0.177, 6.93, 16.06], [8.273, 6.758, 16.444], [8.609, 7.86, 20.215], [5.064, 3.046, 21.799], [1.584, 8.39, 24.055], [5.135, 2.127, 19.922], [3.869, 3.796, 15.535], [-0.298, 1.499, 21.628], [8.59, 7.483, 22.249], [8.581, 10.054, 22.929], [1.511, 8.029, 20.179], [5.421, 4.852, 18.423], [3.847, 6.081, 17.167], [2.177, 8.301, 11.728], [4.343, 0.527, 15.188], [7.462, 3.986, 14.353], [7.304, 5.722, 10.909], [3.554, 4.832, 14.035], [2.483, 6.114, 14.857], [9.138, 8.882, 13.373], [0.086, 4.744, 18.558], [4.621, 8.477, 15.196], [6.223, 6.956, 16.16], [0.675, 6.149, 14.493], [6.556, 2.08, 15.477], [9.28, 2.128, 14.643], [8.618, 0.79, 16.653], [8.58, 3.608, 19.635], [0.359, 7.241, 13.098], [4.587, 7.688, 12.348], [10.009, 9.64, 15.416]]}, "run_times": ["melt and quench of 2 cells with the learned potential PET-MAD, 64 runs (164 atoms): 3,773 to 7,438 s each on 4 vCPUs (AMD EPYC).", "r²SCAN relaxation, 128 runs (164 atoms): 340 to 8,489 s each on 16 vCPUs (AMD EPYC, Intel Xeon).", "HSE06 single point, 4 runs (164 atoms): 819 to 1,460 s each on 16 vCPUs (AMD EPYC)."]}